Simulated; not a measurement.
{"formula": "ZnScNpO6", "space_group": "P-31c", "property": "spin–orbit splittings at the band edges", "method": {"name": "r²SCAN with spin–orbit coupling", "program": "dft", "known_error": "In our tests on 11 semiconductors with no atom heavier than tellurium, r²SCAN's split-off energies were typically 5% under the measured ones (in Carrier and Wei, arXiv:cond-mat/0403409), while its gaps are usually too narrow, and its spin splittings have had only one test against measurement (Sakano et al., arXiv:1205.3005)."}, "notes": ["The bands, and so the gap, were made self-consistent with spin–orbit coupling, with no atom moved.", "The crystal has an inversion, which with time reversal keeps every level twofold, so no band's spins are split.", "Coordinates of k are in the reciprocal axes of the conventional cell.", "The remaining notes are on the crystal's structure and ground state.", "Where empty 5f levels set the gap, that in r²SCAN can be far narrower than a hybrid functional's, and we haven't tested it against measurement.", "With spin–orbit coupling a gap in r²SCAN is usually too narrow, so it needn't be nearer the real one than the gap without."], "structure": {"cell": {"a": 5.222, "c": 9.269}, "sites": [["Zn", "2c", "1/3", "2/3", 0.25], ["Sc", "2b", 0, 0, 0], ["Np", "2d", "2/3", "1/3", 0.25], ["O", "12i", 0.0124, 0.3423, 0.6306]], "relaxed_in": "r²SCAN", "starting_structure": "a calculated one from the Alexandria database"}, "values": {"r²SCAN_gap_without_the_coupling_eV": 0.99, "r²SCAN_gap_with_the_coupling_eV": 0.82, "valence_top_at": "near k = (0.33, 0.33, 0.21)", "conduction_bottom_at": "Γ", "valence_spin_splitting_meV": 0, "valence_spin_splitting_coefficient_α_eV_Å": 0, "conduction_spin_splitting_meV": 0, "conduction_spin_splitting_coefficient_α_eV_Å": 0}, "ground_state": {"method": "r²SCAN", "program": "dft", "energy_above_hull_meV_per_atom": 111, "magnetic_order": "none"}, "notes_on_the_results": {"notes": ["Without the coupling, neither edge is a threefold level that lies clear of the other bands, so no split-off energy is given."]}, "run_times": {"this_property": ["r²SCAN+SOC single point with band energies (18 atoms, 48 k-points, with a search for the band edges over many further k-points): 3.9 min on 16 vCPUs (Intel Xeon)."]}}